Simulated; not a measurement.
{"series": "Core levels of the products of the adsorption of HBr on monoclinic ZrO₂(-111)", "what_changes": "how the surface is ended", "about": "These values are gathered from the members' own records, and the series may have further members that aren't given here. A pair of members is compared in the methods that have both. The methods disagree on it if two put it in opposite orders, each by more than any stated margin, and it's otherwise too close to tell if one is within that margin. Signs are counted likewise. A percentage is null where the mean size is within the margin. Agreement between methods doesn't show that they're right.", "quantities": [{"quantity": "Br 3d5/2 binding energy from the clean face's vacuum level, in eV", "methods_and_checks": ["Plane-wave PAW DFT in VASP 6.6.1, as the difference of total energies with and without a core hole, corrected on a surface for the hole's periodic images. Each functional takes the same structure, which r²SCAN+rVV10 in our DFT code relaxed, mostly from a learned potential's proposal. Each element's binding energies are tied to one measured line, so the functionals' agreement on their size shows little, and it's their changes between members that test them. The runs have a frozen core, and on our test molecules r²SCAN's 2p shifts of Al, Si, P and S were on average 6 to 7% larger than all-electron PySCF's, by up to 0.6 eV, and some metals' were off by as large a share or more. A small shift whose initial- and final-state parts nearly cancel can be off by a larger one. A member with unlike atoms of an element gives the sort that its note names. Unless the quantity names an element, that atom can be of another element from one member to the next, as the one that binds comes first. Outside metals each face has its own zero, its vacuum level, so a change of binding energy between faces includes that of their potentials, and spectra wouldn't show it as it stands. Members can differ in their site and coverage, and their own records have the known errors."], "members": [{"member": "bare monoclinic ZrO₂(-111)", "note": "3d5/2 of Br, bonded to Zr of the surface; its sort is unchecked against measurements", "r²SCAN": 73.55, "HSE06": 73.58, "PBEsol": 73.64}, {"member": "hydroxylated monoclinic ZrO₂(-111), with 4.5 bridging OH per nm²", "note": "3d5/2 of Br, bonded to Zr of the surface; its sort is unchecked against measurements", "r²SCAN": 73.22, "HSE06": 73.23, "PBEsol": 73.3}], "agreement": {"margin": 0.1, "all methods": {"on_each_member's_sign": {"agree": 2, "disagree": 0}, "on_each_pair's_order": {"agree": 1, "disagree": 0}}, "HSE06 against r²SCAN": {"on_each_member's_sign": {"agree": 2, "disagree": 0}, "on_each_pair's_order": {"agree": 1, "disagree": 0}, "mean_difference": 0.02, "mean_absolute_difference_as_percent_of_the_mean_size": 0.0, "mean_absolute_difference_in_changes_between_members_as_percent_of_their_mean_size": 6.1}, "PBEsol against r²SCAN": {"on_each_member's_sign": {"agree": 2, "disagree": 0}, "on_each_pair's_order": {"agree": 1, "disagree": 0}, "mean_difference": 0.085, "mean_absolute_difference_as_percent_of_the_mean_size": 0.1, "mean_absolute_difference_in_changes_between_members_as_percent_of_their_mean_size": 3.0}}}, {"quantity": "shift from free HBr's Br bonded to H, in eV", "methods_and_checks": ["Plane-wave PAW DFT in VASP 6.6.1, as the difference of total energies with and without a core hole, corrected on a surface for the hole's periodic images. Each functional takes the same structure, which r²SCAN+rVV10 in our DFT code relaxed, mostly from a learned potential's proposal. Each element's binding energies are tied to one measured line, so the functionals' agreement on their size shows little, and it's their changes between members that test them. The runs have a frozen core, and on our test molecules r²SCAN's 2p shifts of Al, Si, P and S were on average 6 to 7% larger than all-electron PySCF's, by up to 0.6 eV, and some metals' were off by as large a share or more. A small shift whose initial- and final-state parts nearly cancel can be off by a larger one. A member with unlike atoms of an element gives the sort that its note names. Unless the quantity names an element, that atom can be of another element from one member to the next, as the one that binds comes first. Outside metals each face has its own zero, its vacuum level, so a change of binding energy between faces includes that of their potentials, and spectra wouldn't show it as it stands. Members can differ in their site and coverage, and their own records have the known errors."], "members": [{"member": "bare monoclinic ZrO₂(-111)", "note": "3d5/2 of Br, bonded to Zr of the surface; counted from free HBr's Br bonded to H; its sort is unchecked against measurements", "r²SCAN": -3.81, "HSE06": -3.78, "PBEsol": -3.72}, {"member": "hydroxylated monoclinic ZrO₂(-111), with 4.5 bridging OH per nm²", "note": "3d5/2 of Br, bonded to Zr of the surface; counted from free HBr's Br bonded to H; its sort is unchecked against measurements", "r²SCAN": -4.14, "HSE06": -4.13, "PBEsol": -4.06}], "agreement": {"margin": 0.1, "all methods": {"on_each_member's_sign": {"agree": 2, "disagree": 0}, "on_each_pair's_order": {"agree": 1, "disagree": 0}}, "HSE06 against r²SCAN": {"on_each_member's_sign": {"agree": 2, "disagree": 0}, "on_each_pair's_order": {"agree": 1, "disagree": 0}, "mean_difference": 0.02, "mean_absolute_difference_as_percent_of_the_mean_size": 0.5, "mean_absolute_difference_in_changes_between_members_as_percent_of_their_mean_size": 6.1}, "PBEsol against r²SCAN": {"on_each_member's_sign": {"agree": 2, "disagree": 0}, "on_each_pair's_order": {"agree": 1, "disagree": 0}, "mean_difference": 0.085, "mean_absolute_difference_as_percent_of_the_mean_size": 2.1, "mean_absolute_difference_in_changes_between_members_as_percent_of_their_mean_size": 3.0}}}, {"quantity": "shift from the substrate's own line, of a surface atom that the species has changed, in eV", "methods_and_checks": ["Plane-wave PAW DFT in VASP 6.6.1, as the difference of total energies with and without a core hole, corrected on a surface for the hole's periodic images. Each functional takes the same structure, which r²SCAN+rVV10 in our DFT code relaxed, mostly from a learned potential's proposal. Each element's binding energies are tied to one measured line, so the functionals' agreement on their size shows little, and it's their changes between members that test them. The runs have a frozen core, and on our test molecules r²SCAN's 2p shifts of Al, Si, P and S were on average 6 to 7% larger than all-electron PySCF's, by up to 0.6 eV, and some metals' were off by as large a share or more. A small shift whose initial- and final-state parts nearly cancel can be off by a larger one. A member with unlike atoms of an element gives the sort that its note names. Unless the quantity names an element, that atom can be of another element from one member to the next, as the one that binds comes first. Outside metals each face has its own zero, its vacuum level, so a change of binding energy between faces includes that of their potentials, and spectra wouldn't show it as it stands. Members can differ in their site and coverage, and their own records have the known errors."], "members": [{"member": "bare monoclinic ZrO₂(-111)", "note": "3d5/2 of surface Zr bonded to 6 O, and to Br of the species; its sort is unchecked against measurements", "r²SCAN": 0.02, "HSE06": 0.02, "PBEsol": 0.01}, {"member": "hydroxylated monoclinic ZrO₂(-111), with 4.5 bridging OH per nm²", "note": "3d5/2 of surface Zr bonded to 6 O, and to Br of the species; its sort is unchecked against measurements", "r²SCAN": 0.09, "HSE06": 0.09, "PBEsol": 0.09}], "agreement": {"margin": 0.1, "all methods": {"on_each_member's_sign": {"agree": 0, "disagree": 0, "too_close_to_tell": 2}, "on_each_pair's_order": {"agree": 0, "disagree": 0, "too_close_to_tell": 1}}, "HSE06 against r²SCAN": {"on_each_member's_sign": {"agree": 0, "disagree": 0, "too_close_to_tell": 2}, "on_each_pair's_order": {"agree": 0, "disagree": 0, "too_close_to_tell": 1}, "mean_difference": 0.0, "mean_absolute_difference_as_percent_of_the_mean_size": null, "mean_absolute_difference_in_changes_between_members_as_percent_of_their_mean_size": null}, "PBEsol against r²SCAN": {"on_each_member's_sign": {"agree": 0, "disagree": 0, "too_close_to_tell": 2}, "on_each_pair's_order": {"agree": 0, "disagree": 0, "too_close_to_tell": 1}, "mean_difference": -0.005, "mean_absolute_difference_as_percent_of_the_mean_size": null, "mean_absolute_difference_in_changes_between_members_as_percent_of_their_mean_size": null}}}]}